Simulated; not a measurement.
{"formula": "K2AgBi", "space_group": "Cmcm", "property": "band gap", "method": {"name": "HSE06, without phonons or spin–orbit coupling, but for the values that name the coupling", "program": "dft", "known_error": "In our tests on 56 compounds of Tl, Pb or Bi, HSE06 without spin–orbit coupling missed the measured gap by 0.5 eV on average, and was usually too wide."}, "notes": ["The change that spin–orbit coupling makes to the gap is from HSE06 made self-consistent with it.", "In our tests on 16 gaps under 4 eV, HSE06 with the coupling was 0.2 eV narrower than measured on average, and it can be 1 eV narrower in an ionic crystal.", "Coordinates of k are in the reciprocal axes of the conventional cell."], "structure": {"cell": {"a": 10.543, "b": 8.387, "c": 6.286}, "sites": [["K", "8g", 0.1732, 0.3486, 0.25], ["Ag", "4a", 0, 0, 0], ["Bi", "4c", 0, 0.7271, 0.25]], "relaxed_in": "r²SCAN+rVV10", "starting_structure": "a measured one from the Crystallography Open Database"}, "values": {"band_gap_eV": 1.37, "gap_type": "indirect", "valence_top_at": "zone-boundary point k = (1, 0, 0)", "conduction_bottom_at": "Γ", "least_direct_gap_eV": 1.65, "least_direct_gap_at": "Γ", "band_gap_with_spin_orbit_eV": 1.12, "least_direct_gap_with_spin_orbit_eV": 1.27}, "ground_state": {"method": "r²SCAN+rVV10", "program": "dft", "energy_above_hull_meV_per_atom": 0, "band_gap_eV": 1.21, "band_gap_with_spin_orbit_eV": 1.02, "magnetic_order": "none"}, "notes_on_the_results": {"notes": ["The remaining notes are on the crystal's structure and ground state.", "The crystal's relaxation began in space group C222_1 with 8 atoms in the primitive cell, and ended within 0.03 Å of the higher symmetry of space group Cmcm."]}, "run_times": {"this_property": ["HSE06 single point with band energies, 2 runs (8 atoms): 18 s (3×3×3 k-mesh, bands at 2 k-points) and 32 s (75 k-points, bands at 4 k-points) on 16 vCPUs (AMD EPYC).", "HSE06+SOC single point with band energies (8 atoms, 3×3×3 k-mesh, bands at 2 k-points): 2.0 min on 16 vCPUs (AMD EPYC).", "Together these used 45 vCPU-minutes."]}}